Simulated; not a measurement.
{"series": "CF2O* → CF2* + O*, on the clean faces of conductors", "what_changes": "the face", "about": "These values are gathered from the members' own records, and the series may have further members that aren't given here. A pair of members is compared in the methods that have both. The methods disagree on it if two put it in opposite orders, each by more than any stated margin, and it's otherwise too close to tell if one is within that margin. Signs are counted likewise. A percentage is null where the mean size is within the margin. Agreement between methods doesn't show that they're right.", "quantities": [{"quantity": "the reaction's energy, in eV", "methods_and_checks": ["Plane-wave PAW DFT. rev-vdW-DF2 made the structures and vibrations, from starts that learned potentials proposed, and r²SCAN+rVV10, optB88-vdW and RPBE are single points on those structures. optB88-vdW is close kin to rev-vdW-DF2, so their agreement shows little, and RPBE has no dispersion, so it binds large fragments too weakly. A star marks what is adsorbed. Each fragment is alone in its cell on a clean face, where a film that grows is crowded and rough. Energies are electronic, with no zero-point energy unless they say so. Against 9 binding energies of H, O and small molecules on Ru, Rh and Ir, derived from measurements, the mean absolute error was 0.33 eV (29% of the mean size) in rev-vdW-DF2, 0.49 (43%) in r²SCAN+rVV10, 0.33 (29%) in optB88-vdW and 0.29 (25%) in RPBE. In rev-vdW-DF2, all of them were too strong. RPBE's error is mostly that of NH₃ and two alkanes, which it binds too weakly or not at all. In rev-vdW-DF2, 7 differences between them of over 0.2 eV (0.61 on average) were 25% off, and 100% had the right sign. So rev-vdW-DF2 missed our pass mark (0.2 eV and 25%, with differences under 50% off and 85% right in sign). Trends between faces are barely tested. No measured case had a halogen, a precursor or a large ligand, or was on Mo or a compound."], "members": [{"member": "Co(0001)", "rev-vdW-DF2": -0.31, "r²SCAN+rVV10": -0.23, "optB88-vdW": -0.31, "RPBE": -0.23}, {"member": "Cu(111)", "rev-vdW-DF2": 1.28, "r²SCAN+rVV10": 0.98, "optB88-vdW": 1.27, "RPBE": 1.87}, {"member": "Ir(100)", "rev-vdW-DF2": -0.25, "r²SCAN+rVV10": -0.29, "optB88-vdW": -0.25, "RPBE": -0.16}, {"member": "Ir(111)", "rev-vdW-DF2": 0.01, "r²SCAN+rVV10": 0.03, "optB88-vdW": 0.02, "RPBE": 0.03}, {"member": "Ir(211)", "rev-vdW-DF2": -0.56, "r²SCAN+rVV10": -0.6, "optB88-vdW": -0.55, "RPBE": -0.53}, {"member": "Mo(110)", "rev-vdW-DF2": -1.02, "r²SCAN+rVV10": -1.05, "optB88-vdW": -1.04, "RPBE": -0.95}, {"member": "Pt(111)", "rev-vdW-DF2": 0.41, "r²SCAN+rVV10": 0.11, "optB88-vdW": 0.5, "RPBE": 1.08}, {"member": "Rh(100)", "rev-vdW-DF2": -0.11, "r²SCAN+rVV10": -0.1, "optB88-vdW": -0.09, "RPBE": -0.09}, {"member": "Rh(111)", "rev-vdW-DF2": -0.09, "r²SCAN+rVV10": -0.09, "optB88-vdW": -0.08, "RPBE": -0.06}, {"member": "Rh(211)", "rev-vdW-DF2": -0.23, "r²SCAN+rVV10": -0.14, "optB88-vdW": -0.23, "RPBE": -0.38}, {"member": "Ru(0001)", "rev-vdW-DF2": -0.56, "r²SCAN+rVV10": -0.62, "optB88-vdW": -0.55, "RPBE": -0.44}, {"member": "W(110)", "rev-vdW-DF2": -1.19, "r²SCAN+rVV10": -1.3, "optB88-vdW": -1.18, "RPBE": -1.12}], "agreement": {"margin": 0.05, "all methods but RPBE": {"on_each_member's_sign": {"agree": 11, "disagree": 0, "too_close_to_tell": 1}, "on_each_pair's_order": {"agree": 60, "disagree": 1, "too_close_to_tell": 5}}, "all methods": {"on_each_member's_sign": {"agree": 11, "disagree": 0, "too_close_to_tell": 1}, "on_each_pair's_order": {"agree": 59, "disagree": 3, "too_close_to_tell": 4}}, "r²SCAN+rVV10 against rev-vdW-DF2": {"on_each_member's_sign": {"agree": 11, "disagree": 0, "too_close_to_tell": 1}, "on_each_pair's_order": {"agree": 60, "disagree": 1, "too_close_to_tell": 5}, "mean_difference": -0.0567, "mean_absolute_difference_as_percent_of_the_mean_size": 17.9, "mean_absolute_difference_in_changes_between_members_as_percent_of_their_mean_size": 19.4}, "optB88-vdW against rev-vdW-DF2": {"on_each_member's_sign": {"agree": 11, "disagree": 0, "too_close_to_tell": 1}, "on_each_pair's_order": {"agree": 63, "disagree": 0, "too_close_to_tell": 3}, "mean_difference": 0.0108, "mean_absolute_difference_as_percent_of_the_mean_size": 3.2, "mean_absolute_difference_in_changes_between_members_as_percent_of_their_mean_size": 3.5}, "RPBE against rev-vdW-DF2": {"on_each_member's_sign": {"agree": 11, "disagree": 0, "too_close_to_tell": 1}, "on_each_pair's_order": {"agree": 62, "disagree": 1, "too_close_to_tell": 3}, "mean_difference": 0.137, "mean_absolute_difference_as_percent_of_the_mean_size": 32.2, "mean_absolute_difference_in_changes_between_members_as_percent_of_their_mean_size": 32.6}}}, {"quantity": "the barrier, as the rise from the reactants to the highest of them, the top and the products, in eV", "methods_and_checks": ["Plane-wave PAW DFT. rev-vdW-DF2 made the structures and vibrations, from starts that learned potentials proposed, and r²SCAN+rVV10, optB88-vdW and RPBE are single points on those structures. optB88-vdW is close kin to rev-vdW-DF2, so their agreement shows little, and RPBE has no dispersion, so it binds large fragments too weakly. A star marks what is adsorbed. Each fragment is alone in its cell on a clean face, where a film that grows is crowded and rough. Energies are electronic, with no zero-point energy unless they say so. Against 15 barriers of small molecules on Ru, Rh, Ir and NiAl, derived from measurements (three are those of functionals that match molecular beams, one of them RPBE), the mean absolute error was 0.41 eV (46% of the mean size) in rev-vdW-DF2, 0.50 (55%) in r²SCAN+rVV10, 0.35 (39%) in optB88-vdW and 0.16 (18%) in RPBE. On average rev-vdW-DF2 put the 7 from the gas 0.56 eV (77%) too low, the 5 splittings on the surface 0.29 eV (31%) too low and the 3 recombinations 0.28 eV (22%) too high. In rev-vdW-DF2, 29 differences between them of over 0.2 eV (0.87 on average) were 58% off, and 86% had the right sign. So rev-vdW-DF2 missed our pass mark (0.2 eV and 25%, with differences under 50% off and 85% right in sign). RPBE met it. Trends between faces are barely tested. No measured case had a halogen, a precursor or a large ligand, or was on Mo or a silicide."], "members": [{"member": "Co(0001)", "rev-vdW-DF2": 0.64, "r²SCAN+rVV10": 0.53, "optB88-vdW": 0.65, "RPBE": 0.66}, {"member": "Cu(111)", "rev-vdW-DF2": 1.52, "r²SCAN+rVV10": 1.25, "optB88-vdW": 1.5, "RPBE": 2.1}, {"member": "Ir(100)", "rev-vdW-DF2": 0.53, "r²SCAN+rVV10": 0.52, "optB88-vdW": 0.53, "RPBE": 0.65}, {"member": "Ir(111)", "rev-vdW-DF2": 0.78, "r²SCAN+rVV10": 0.85, "optB88-vdW": 0.77, "RPBE": 0.76}, {"member": "Ir(211)", "rev-vdW-DF2": 0.79, "r²SCAN+rVV10": 0.81, "optB88-vdW": 0.78, "RPBE": 0.96}, {"member": "Mo(110)", "rev-vdW-DF2": 0.12, "r²SCAN+rVV10": 0.15, "optB88-vdW": 0.11, "RPBE": 0.12}, {"member": "Pt(111)", "rev-vdW-DF2": 1.42, "r²SCAN+rVV10": 1.25, "optB88-vdW": 1.49, "RPBE": 1.98}, {"member": "Rh(100)", "rev-vdW-DF2": 0.89, "r²SCAN+rVV10": 1.01, "optB88-vdW": 0.88, "RPBE": 0.87}, {"member": "Rh(111)", "rev-vdW-DF2": 0.96, "r²SCAN+rVV10": 1.04, "optB88-vdW": 0.95, "RPBE": 0.96}, {"member": "Rh(211)", "rev-vdW-DF2": 0.87, "r²SCAN+rVV10": 0.98, "optB88-vdW": 0.85, "RPBE": 0.85}, {"member": "Ru(0001)", "rev-vdW-DF2": 0.73, "r²SCAN+rVV10": 0.8, "optB88-vdW": 0.72, "RPBE": 0.73}, {"member": "W(110)", "rev-vdW-DF2": 0.03, "r²SCAN+rVV10": 0.04, "optB88-vdW": 0.03, "RPBE": 0.03}], "agreement": {"margin": 0.05, "all methods but RPBE": {"on_each_member's_sign": {"agree": 11, "disagree": 0, "too_close_to_tell": 1}, "on_each_pair's_order": {"agree": 59, "disagree": 0, "too_close_to_tell": 7}}, "all methods": {"on_each_member's_sign": {"agree": 11, "disagree": 0, "too_close_to_tell": 1}, "on_each_pair's_order": {"agree": 56, "disagree": 2, "too_close_to_tell": 8}}, "r²SCAN+rVV10 against rev-vdW-DF2": {"on_each_member's_sign": {"agree": 11, "disagree": 0, "too_close_to_tell": 1}, "on_each_pair's_order": {"agree": 59, "disagree": 0, "too_close_to_tell": 7}, "mean_difference": -0.00417, "mean_absolute_difference_as_percent_of_the_mean_size": 11.5, "mean_absolute_difference_in_changes_between_members_as_percent_of_their_mean_size": 26.6}, "optB88-vdW against rev-vdW-DF2": {"on_each_member's_sign": {"agree": 11, "disagree": 0, "too_close_to_tell": 1}, "on_each_pair's_order": {"agree": 62, "disagree": 0, "too_close_to_tell": 4}, "mean_difference": -0.00167, "mean_absolute_difference_as_percent_of_the_mean_size": 1.9, "mean_absolute_difference_in_changes_between_members_as_percent_of_their_mean_size": 4.2}, "RPBE against rev-vdW-DF2": {"on_each_member's_sign": {"agree": 11, "disagree": 0, "too_close_to_tell": 1}, "on_each_pair's_order": {"agree": 59, "disagree": 2, "too_close_to_tell": 5}, "mean_difference": 0.116, "mean_absolute_difference_as_percent_of_the_mean_size": 16.3, "mean_absolute_difference_in_changes_between_members_as_percent_of_their_mean_size": 42.1}}}]}